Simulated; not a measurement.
{"formula": "LiAg2BrCl2", "space_group": "Cmc2_1", "property": "band gap", "method": {"name": "HSE06, without phonons or spin–orbit coupling, but for the values that name the coupling", "program": "dft", "known_error": "In our tests on 80 compounds of Cu or Ag, HSE06 missed the measured gap by 0.35 eV on average, and was usually too narrow."}, "notes": ["HSE06's band edges were sought on its k-mesh, at points where the ground state's bands lie at or near their edges, and where its own levels pointed to a narrower gap. So a place that symmetry doesn't fix is usually taken from those bands, and is only rough.", "Coordinates of k are in the reciprocal axes of the conventional cell."], "caution": "The crystal's structure or ground state is in some doubt; see the notes after the results.", "structure": {"cell": {"a": 11.269, "b": 7.212, "c": 7.004}, "sites": [["Li", "4a", 0, 0.2091, 0], ["Ag", "8b", 0.1361, 0.3023, 0.4356], ["Br", "4a", 0, 0.101, 0.6646], ["Cl", "8b", 0.169, 0.3651, 0.085]], "relaxed_in": "r²SCAN+rVV10", "starting_structure": "a calculated one from the Alexandria database"}, "values": {"band_gap_eV": 3.28, "gap_type": "indirect", "valence_top_at": "near k = (0, 0.43, 0)", "conduction_bottom_at": "Γ", "least_direct_gap_eV": 3.34, "least_direct_gap_at": "Γ", "band_gap_with_spin_orbit_eV": 3.22}, "ground_state": {"method": "r²SCAN+rVV10", "program": "dft", "energy_above_hull_meV_per_atom": 82, "band_gap_eV": 2.32, "magnetic_order": "none"}, "notes_on_the_results": {"notes": ["The gap with spin–orbit coupling is HSE06's, less the 0.06 eV that the coupling takes from the gap in r²SCAN on this structure.", "The remaining notes are on the crystal's structure and ground state.", "The crystal's relaxation moved far from the starting structure."]}, "run_times": {"this_property": ["HSE06 single point with band energies (12 atoms, 36 k-points, bands at 4 k-points): 35 s on 16 vCPUs (Intel Xeon).", "r²SCAN single point, 2 runs (12 atoms): 12 s (36 k-points) and 31 s (150 k-points) on 4 vCPUs (Intel Xeon).", "r²SCAN single point with band energies, 3 runs (12 atoms, 36 k-points): from 19 s (bands at 12 k-points) to 39 s (bands at 56 k-points) on 4 vCPUs (Intel Xeon), summing to 80 s.", "r²SCAN+SOC single point with band energies (12 atoms, 36 k-points, with a search for the band edges over many further k-points): 53 s on 16 vCPUs (Intel Xeon).", "Together these used 32 vCPU-minutes.", "Of these, the runs added for a study of the band edges with spin–orbit coupling (methods run: r²SCAN, r²SCAN+SOC) used 22 vCPU-minutes.", "A calculation may also rest on runs that weren't added for it."]}}